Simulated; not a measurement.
{"formula": "In2BiTe", "space_group": "R-3m", "property": "plasma frequency and Fermi velocity", "method": {"name": "r²SCAN+rVV10", "program": "The DFT code and BoltzTraP2 26.3.1", "known_error": "In our tests on 28 metals, its plasma frequencies missed the measured ones by 13% in the median and were mostly too high, most of all in the magnets Fe and FeSn, at 1.7 and 2.6 times the measured."}, "notes": ["BoltzTraP2 interpolated the bands from 169 irreducible k-points. The sums over the Fermi surface are at 300 K, without spin–orbit coupling. The plasma frequency is Drude's, unscreened. All electrons are taken to have one mean free path λ, which isn't calculated. Correlations that make electrons heavier are left out."], "structure": {"cell": {"a": 4.355, "c": 21.745}, "sites": [["In", "6c", 0, 0, 0.2514], ["Bi", "3a", 0, 0, 0], ["Te", "3b", 0, 0, 0.5]], "relaxed_in": "r²SCAN+rVV10", "starting_structure": "a calculated one from the Alexandria database"}, "values": {"plasma_frequency_eV": 5.86, "rms_fermi_velocity_1e5_m_per_s": 10.5, "resistivity_times_mean_free_path_1e-16_ohm_m2": 16.2, "lowest_plasma_frequency_eV": 5.85, "highest_plasma_frequency_eV": 5.86, "resistivity_times_mean_free_path_along_best_axis_1e-16_ohm_m2": 15.5, "resistivity_times_mean_free_path_along_worst_axis_1e-16_ohm_m2": 18.1}, "ground_state": {"method": "r²SCAN+rVV10", "program": "dft", "energy_above_hull_meV_per_atom": 48, "magnetic_order": "none"}, "notes_on_the_results": {"notes": ["The plasma frequency is 5.86 eV in the ab plane and 5.85 along c, with a root mean square of 5.86. On their own k-mesh, these sums have 0.36 states per eV and atom at the Fermi level.", "The resistivity times λ is 15.5 × 10⁻¹⁶ Ω m² in the ab plane and 18.1 along c, with a harmonic mean of 16.2."]}, "run_times": {"this_property": ["r²SCAN+rVV10 single point with band energies, 3 runs (4 atoms, 392 k-points): from 6 s (bands at 88 k-points) to 14 s (bands at 320 k-points) on 4 vCPUs, summing to 31 s.", "BoltzTraP2, band interpolation and Boltzmann transport, 2 runs (4 atoms, 4 bands): 16 s (88 irreducible k-points) and 19 s (169 irreducible k-points) on 4 vCPUs (AMD EPYC).", "Together these used 4.4 vCPU-minutes."]}}